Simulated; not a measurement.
{"material": "amorphous Ti₀.₈Al₀.₂O₁.₉ on InGaAs₂", "family": "amorphous insulators on silicon, germanium and other cubic channels", "design": {"channel": "InGaAs2", "host": "Ti", "guest": "Al", "share": 0.2, "nitrogen": 0}, "what": "band alignment of amorphous Ti₀.₈Al₀.₂O₁.₉ and InGaAs₂(001), as the mean of 10 stacks", "method": "A stack is periodic, with two abrupt interfaces on InGaAs₂(001), and has no native oxide, interlayer or hydrogen. No fixed charge is added. Both of the channel's faces end in Ga and In. The insulator has just enough extra anions to take the electrons of the faces' cut bonds. The channel is an unstrained, ordered cell of eight atoms, and not a random alloy. The insulator was melted and quenched between the faces by the learned potential PET-MAD, with every mass set to 25 u, under restraints that keep the channel whole, its back bonds free of anions, the anions apart and the film unpolarised. Then r²SCAN relaxed it for up to about eight steps at one k-point, with the channel's inner planes held, and lined up the two sides by the potentials at their atoms. The insulator's edges are medians over 6 cells of the glass alone, which PET-MAD quenched and r²SCAN relaxed. They are from PBE0 with 1/ε∞ of exact exchange, in one snapshot of PET-MAD's zero-point and 300 K vibrations. The channel's edges are HSE06's at r²SCAN's lattice, with the valence edge raised as spin–orbit coupling raises r²SCAN's. The code is our DFT code, but for the channel's lattice and spin–orbit shift and the glass's ε∞, which are VASP's. VASP is version 6.6.1, in our patched build r9 for the channel, and our patched build r10 for the permittivity. Stacks and cells of the glass are tested by their structures, with limits of our own, and those that fail are left out of the means. A stack fails if no chain of bonds leads through its insulator, if it holds a molecule of N₂, or if it partly crystallised. A cell of the glass fails for either of the last two reasons, and also counts as partly crystallised if neighbouring cations' bond-order vectors q₆ overlap by over 0.5 on average. One with a bond between two anions is also run in r²SCAN on 2×2×2 k-points, and fails unless it has a gap of at least 0.5 eV there. Any that fail several tests are counted under only one. The method's own check against measurements was made without these tests. In 5 of the 6 cells of the glass that count, the conduction edge passes over a different number of empty levels in the snapshot than at rest, so its shift with the vibrations is partly a change of level. PET-MAD gives forces in two ways, as the gradient of its energy and by a quicker direct prediction, which needn't agree with it. The glass alone was quenched with the gradient. The stacks, and the glasses in the method's own check against measurements, were quenched with the direct forces. On average, the middles of the stacks' films are 92% as dense as the glass. The optical permittivity is from r²SCAN in VASP.", "check_against_measurements": {"summary": "This method failed its check, against internal photoemission from one group on 12 channels and photoemission from seven groups on silicon. Between channels, a change in the insulator's conduction edge over the channel's valence edge was 0.68 eV off (root mean square), where 0.5 was allowed and predicting no change gives 0.70. A change of insulator was 0.69 eV off for electrons, against 0.64, and 0.87 for holes, against 0.92. Without silica, both were about twice as far off as predicting no change. Against internal photoemission, the conduction edges of insulators other than silica lay 0.5 eV too low on silicon, on average, and 0.5 eV too high on germanium. Barriers for holes were 0.7 eV too high on average, and Al₂O₃'s and HfO₂'s on silicon 0.9 to 2.3 eV too high. Nine of the alloy channels weren't compared, SiGe among them. The channel's gap, which the barrier for electrons subtracts, is unchecked, as are the density, the permittivity and the bonds.", "properties": {}}, "caveats": ["The potential feels no long-range field, and it sets where the ions near the interface end up, and so the interface's dipole. Melting eight pairs again in r²SCAN moved their mean barriers by up to 0.7 eV, and the standard errors leave that out.", "A stack has a gap if r²SCAN gives it over 0.3 eV at its one k-point. The others are averaged in, and the mean is unsound if they are the majority.", "By our own rule, a cell is partly crystallised if its cations' strongest Bragg peak is over half a perfect crystal's. Glassy ones have 0.15 to 0.4 of it, and some lie between.", "The hybrid's gaps of these glasses can miss those of real films by about 2 eV either way. Silica's is 9.9 eV against a measured 8.9 (Afanas'ev and Stesmans, 2000)."], "percent_of_stacks_with_a_gap": 100.0, "channel_gap_ev": 0.52, "values": {"electron_barrier_ev": 1.748, "hole_barrier_ev": 2.759, "insulator_gap_ev": 5.027, "density_g_cm3": 3.165, "optical_permittivity": 4.156}, "standard_errors_of_sampling": {"electron_barrier_ev": 0.093, "hole_barrier_ev": 0.107, "insulator_gap_ev": 0.094, "density_g_cm3": 0.043, "optical_permittivity": 0.068}, "standard_deviation_between_stacks_ev": 0.235, "with_the_glass_edges_from": {"r2scan": {"electron_barrier_ev": 0.95, "hole_barrier_ev": 1.906}, "hse06": {"electron_barrier_ev": 1.46, "hole_barrier_ev": 2.59}, "dielectric_dependent_pbe0_at_rest": {"electron_barrier_ev": 1.827, "hole_barrier_ev": 2.941}}, "tests_of_the_structures": {"stacks": {"calculated": 10, "passed": 10}, "cells_of_the_glass": {"calculated": 6, "passed": 6}}, "definitions": "The barrier for holes is the channel's valence edge less the insulator's, and that for electrons is the insulator's conduction edge less the channel's. By our own rule, the glass's valence edge passes over one filled level for every 20 anions, which in oxides usually puts it 0.2 to 0.7 eV under the highest, and with nitrogen can put it further. Its conduction edge passes over up to as many empty levels that are spread over fewer than ten atoms.", "run_times": ["r²SCAN and HSE06 on the channel's crystal in our DFT code (8 atoms): 279 s on 16 vCPUs (AMD EPYC).", "melt and quench of the insulator on the channel with PET-MAD, 10 runs (245 atoms): 866 to 1,718 s each on 16 vCPUs (AMD EPYC, Intel Xeon).", "r²SCAN relaxation of the stack in our DFT code, 10 runs (245 atoms): 226 to 738 s each on 16 vCPUs (AMD EPYC, Intel Xeon).", "melt, quench and vibrations of the glass with PET-MAD, on its energy's gradient, 6 runs (116 atoms): 3,878 to 4,154 s each on 4 vCPUs (AMD EPYC).", "r²SCAN relaxation of the glass in our DFT code, 6 runs (116 atoms): 166 to 371 s each on 16 vCPUs (AMD EPYC).", "levels of the glass in our DFT code, once with HSE06 and twice with dielectric-dependent PBE0, 6 runs (116 atoms): 384 to 989 s each on 16 vCPUs (AMD EPYC, Intel Xeon)."]}